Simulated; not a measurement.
{"material": "NiGe on 3C-SiC(001)", "family": "contacts to silicon carbide", "design": {"semiconductor": "3C-SiC", "face": "(001)", "contact": "NiGe"}, "name": "NiGe on 3C-SiC(001)", "semiconductor": "3C-SiC", "semiconductor_face": "(001)", "contact": "NiGe", "contact_structure": "MnP type", "contact_space_group": "Pnma", "spin": "none, so any magnetic order is left out", "terminating_element": null, "segregated_element": null, "method": "Periodic cells of alternating semiconductor and contact, each with two interfaces and its own orientation of the contact, which takes the strain. The learned potential PET-MAD chose each cell's endings and arrangement. Our DFT code then relaxed all but the semiconductor's middle in r²SCAN (PAW, 480 eV). A barrier joins r²SCAN's Fermi level to the bulk's HSE06 band edges through the electrostatic potential in that middle, with spin–orbit coupling in the valence edge. It and the interface energy are means of the cell's two interfaces. The interface energy is against the bulk semiconductor and the strained contact, whose strain energy is the learned potential's, at the chemical potentials given, which are in the middle of any range that is left free, and against the pure element for any added atoms. That with no reservoir has each cell at the potentials that favour it least, of those that the two crystals allow. A relaxation has settled once its forces are under 0.12 eV/Å and the next step promises under 0.03 eV, or once they are under 0.35 eV/Å and two steps have gained under 0.03 eV.", "check_against_measurements": {"summary": "This method failed its comparison with measurements on such contacts. Against 8 published barriers of cleanly laid or reacted contacts on bare 6H-SiC, it was 0.39 eV off (root mean square), and 0.18 eV too high on average. Seven more, on oxygen-covered 3C-SiC, were 0.71 eV too low. Over all 15, the difference between two contacts was 0.51 eV off, which is worse than the 0.41 eV of predicting none, and had the right sign in only 12 of 23 pairs that differ by 0.2 eV or more. Most compounds, and interface energies, are unchecked. The calculated gaps are 0.11 to 0.14 eV under the measured ones in Hara's thesis (Kyoto University). So these values are this method's, and aren't known to be a real contact's.", "properties": {}}, "notes": ["with one cell, the barrier is that of the arrangement found, and another search could give a different one", "every interface is clean and at 0 K; the search lets the outer 3 to 4 Å of each crystal mix, which for a reactive metal can take up most or all of the contact, as that may be only 11 Å thick", "the search is short and can miss the lowest arrangement, and the barriers have no image lowering or band bending", "the k-mesh is shifted to leave out the zone's centre, so states at a band's very edge aren't sampled; a negative barrier means that the Fermi level lies in the band, and its size is rough", "VASP supplied the band edges' small steps from the k-mesh to the true extrema, and the spin–orbit shift"], "electron_barrier_eV": 0.6, "hole_barrier_eV": 1.62, "hse06_band_gap_eV": 2.22, "interface_energy_J_per_m2": 1.61, "interface_energy_with_no_reservoir_J_per_m2": 1.96, "values_are": "means over the cells", "cells_without_a_result": 0, "barrier_standard_error_eV": 0.27, "barrier_standard_error_is": "from the 0.27 eV by which such a contact's cells usually scatter", "chemical_potentials_against_the_elements_eV": {"Si": -0.36, "C": -0.36, "Ni": -0.26, "Ge": -0.26}, "cells": [{"contact_face": "(110)", "contact_strains_percent": [6.1, -2.8], "area_angstrom2": 37.9, "formula": "C40Ge18Ni19Si44", "electron_barrier_eV": 0.6, "hole_barrier_eV": 1.62, "interface_energy_J_per_m2": 1.61, "rough_electron_barriers_at_the_semiconductors_upper_and_lower_faces_from_the_field_in_its_middle_eV": [0.78, 0.42], "k_mesh": [4, 4, 1], "largest_force_eV_per_angstrom": 0.061, "relaxation_settled": true, "thickest_mixed_layer_angstrom": 0.0, "contact_atoms": 37, "contact_atoms_over_3.6_angstrom_from_the_semiconductors": 23, "structure_from_the_learned_potential": {"lattice_angstrom": [[6.157, 0.0, 0.0], [0.0, 6.157, 0.0], [2.926, 1.536, 37.055]], "species": ["Ni", "Ni", "Ge", "Ge", "Ni", "Ni", "Ge", "Ge", "Ni", "Si", "Si", "Si", "Si", "C", "C", "C", "C", "Si", "Si", "Si", "Si", "C", "C", "C", "C", "Si", "Si", "Si", "Si", "C", "C", "C", "C", "Si", "Si", "Si", "Si", "C", "C", "C", "C", "Si", "Si", "Si", "Si", "C", "C", "C", "C", "Si", "Si", "Si", "Si", "C", "C", "C", "C", "Si", "Si", "Si", "Si", "C", "C", "C", "C", "Si", "Si", "Si", "Si", "C", "C", "C", "C", "Si", "Si", "Si", "Si", "C", "C", "C", "C", "Si", "Si", "Si", "Si", "C", "C", "C", "C", "Si", "Si", "Si", "Si", "Ni", "Ni", "Ni", "Ni", "Ge", "Ge", "Ge", "Ge", "Ni", "Ni", "Ge", "Ge", "Ni", "Ni", "Ge", "Ge", "Ni", "Ni", "Ge", "Ge", "Ni", "Ni", "Ge", "Ge", "Ni", "Ni", "Ge", "Ge"], "cartesian_positions_angstrom": [[1.085, 5.16, -14.365], [4.15, 2.095, -14.346], [0.247, 2.982, -13.538], [5.335, 0.21, -13.499], [4.331, 4.052, -12.741], [1.399, 1.059, -12.708], [2.5, 5.214, -12.307], [3.451, 1.924, -12.124], [0.23, 4.887, -12.026], [4.819, 4.597, -10.427], [1.167, 1.517, -10.413], [4.91, 1.548, -10.283], [1.361, 4.633, -10.208], [4.604, 6.131, -9.294], [1.545, 3.046, -9.284], [4.646, 3.105, -9.258], [1.521, 0.038, -9.231], [3.091, 3.075, -8.204], [3.076, 0.013, -8.194], [6.138, 6.156, -8.148], [0.008, 3.087, -8.147], [3.072, 4.62, -7.105], [3.088, 1.546, -7.096], [6.149, 1.543, -7.072], [0.002, 4.621, -7.066], [4.608, 4.618, -5.992], [1.546, 1.54, -5.995], [1.546, 4.62, -5.989], [4.612, 1.544, -5.985], [1.543, 0.003, -4.903], [1.542, 3.079, -4.904], [4.615, 0.001, -4.902], [4.614, 3.082, -4.9], [3.079, 3.079, -3.81], [3.079, 0.0, -3.81], [6.157, 3.079, -3.81], [6.157, 0.0, -3.81], [3.079, 4.618, -2.721], [3.079, 1.539, -2.721], [6.157, 4.618, -2.721], [6.157, 1.539, -2.721], [4.618, 1.539, -1.633], [4.618, 4.618, -1.633], [1.539, 1.539, -1.633], [1.539, 4.618, -1.633], [4.618, 3.079, -0.544], [4.618, 0.0, -0.544], [1.539, 3.079, -0.544], [1.539, 0.0, -0.544], [0.0, 0.0, 0.544], [0.0, 3.079, 0.544], [3.079, 0.0, 0.544], [3.079, 3.079, 0.544], [0.0, 1.539, 1.633], [0.0, 4.618, 1.633], [3.079, 1.539, 1.633], [3.079, 4.618, 1.633], [1.539, 4.618, 2.721], [1.539, 1.539, 2.721], [4.618, 4.618, 2.721], [4.618, 1.539, 2.721], [1.539, 0.0, 3.81], [1.539, 3.079, 3.81], [4.618, 0.0, 3.81], [4.618, 3.079, 3.81], [3.079, 3.077, 4.901], [3.079, -0.001, 4.901], [6.158, 3.077, 4.897], [6.158, -0.001, 4.897], [0.001, 4.616, 5.985], [-0.0, 1.538, 5.986], [3.078, 4.616, 5.993], [3.079, 1.538, 5.994], [4.624, 4.613, 7.076], [1.534, 1.538, 7.079], [4.624, 1.536, 7.08], [1.534, 4.614, 7.08], [1.531, -0.001, 8.169], [4.628, 6.149, 8.169], [4.625, 3.077, 8.17], [1.531, 3.075, 8.176], [3.08, 6.151, 9.237], [3.082, 3.076, 9.246], [0.002, 6.151, 9.279], [6.153, 3.074, 9.283], [3.089, 1.53, 10.31], [3.074, 4.619, 10.319], [6.14, 1.531, 10.378], [0.013, 4.613, 10.383], [1.571, 1.511, 11.403], [4.59, 4.651, 11.426], [4.573, 1.533, 11.502], [1.584, 4.591, 11.5], [4.455, 3.241, 13.132], [1.65, 0.118, 13.157], [1.807, 2.86, 13.179], [4.443, 6.021, 13.249], [0.166, 4.56, 13.791], [6.013, 1.638, 13.801], [3.212, 4.331, 14.723], [2.449, 1.286, 15.005], [4.567, 2.14, 15.612], [1.331, 5.325, 15.674], [5.244, 6.125, 16.185], [0.062, 3.509, 16.543], [3.892, 4.35, 17.028], [0.86, 1.325, 17.032], [3.136, 2.145, 17.573], [2.16, 5.664, 17.906], [4.427, 0.324, 18.464], [1.412, 3.432, 18.517], [5.256, 4.285, 19.04], [0.04, 1.612, 19.299], [3.937, 2.46, 19.857], [0.862, 5.574, 19.917], [3.13, 0.267, 20.494], [2.212, 3.755, 20.762], [4.43, 4.577, 21.302], [1.342, 1.547, 21.296], [5.213, 2.406, 21.935], [0.076, 5.821, 22.18]]}, "structure_relaxed_in_r2scan": {"lattice_angstrom": [[6.157, 0.0, 0.0], [0.0, 6.157, 0.0], [2.895, 1.522, 37.06]], "species": ["Ni", "Ni", "Ge", "Ge", "Ni", "Ni", "Ge", "Ge", "Ni", "Si", "Si", "Si", "Si", "C", "C", "C", "C", "Si", "Si", "Si", "Si", "C", "C", "C", "C", "Si", "Si", "Si", "Si", "C", "C", "C", "C", "Si", "Si", "Si", "Si", "C", "C", "C", "C", "Si", "Si", "Si", "Si", "C", "C", "C", "C", "Si", "Si", "Si", "Si", "C", "C", "C", "C", "Si", "Si", "Si", "Si", "C", "C", "C", "C", "Si", "Si", "Si", "Si", "C", "C", "C", "C", "Si", "Si", "Si", "Si", "C", "C", "C", "C", "Si", "Si", "Si", "Si", "C", "C", "C", "C", "Si", "Si", "Si", "Si", "Ni", "Ni", "Ni", "Ni", "Ge", "Ge", "Ge", "Ge", "Ni", "Ni", "Ge", "Ge", "Ni", "Ni", "Ge", "Ge", "Ni", "Ni", "Ge", "Ge", "Ni", "Ni", "Ge", "Ge", "Ni", "Ni", "Ge", "Ge"], "cartesian_positions_angstrom": [[1.08, 5.218, -14.337], [4.112, 2.145, -14.395], [0.229, 2.997, -13.562], [5.32, 0.249, -13.498], [4.307, 4.046, -12.708], [1.418, 1.104, -12.701], [2.482, 5.231, -12.331], [3.512, 1.868, -12.158], [0.226, 4.859, -12.053], [4.801, 4.579, -10.437], [1.161, 1.512, -10.424], [4.905, 1.536, -10.269], [1.348, 4.629, -10.232], [4.607, 6.113, -9.296], [1.545, 3.042, -9.302], [4.645, 3.096, -9.252], [1.525, 0.028, -9.248], [3.091, 3.071, -8.208], [3.076, 0.005, -8.202], [6.141, 6.145, -8.153], [0.007, 3.082, -8.15], [3.07, 4.615, -7.106], [3.089, 1.54, -7.1], [6.154, 1.536, -7.077], [0.006, 4.615, -7.066], [4.608, 4.614, -5.996], [1.549, 1.535, -5.997], [1.548, 4.617, -5.99], [4.612, 1.541, -5.989], [1.544, -0.001, -4.902], [1.542, 3.075, -4.905], [4.615, -0.003, -4.905], [4.615, 3.079, -4.901], [3.079, 3.079, -3.81], [3.079, 0.0, -3.81], [6.157, 3.079, -3.81], [6.157, 0.0, -3.81], [3.079, 4.618, -2.721], [3.079, 1.539, -2.721], [6.157, 4.618, -2.721], [6.157, 1.539, -2.721], [4.618, 1.539, -1.633], [4.618, 4.618, -1.633], [1.539, 1.539, -1.633], [1.539, 4.618, -1.633], [4.618, 3.079, -0.544], [4.618, 0.0, -0.544], [1.539, 3.079, -0.544], [1.539, 0.0, -0.544], [0.0, 0.0, 0.544], [0.0, 3.079, 0.544], [3.079, 0.0, 0.544], [3.079, 3.079, 0.544], [0.0, 1.539, 1.633], [0.0, 4.618, 1.633], [3.079, 1.539, 1.633], [3.079, 4.618, 1.633], [1.539, 4.618, 2.721], [1.539, 1.539, 2.721], [4.618, 4.618, 2.721], [4.618, 1.539, 2.721], [1.539, 0.0, 3.81], [1.539, 3.079, 3.81], [4.618, 0.0, 3.81], [4.618, 3.079, 3.81], [3.079, 3.078, 4.906], [3.079, -0.001, 4.907], [6.158, 3.079, 4.901], [6.158, -0.001, 4.902], [0.002, 4.616, 5.99], [0.002, 1.54, 5.989], [3.08, 4.615, 5.999], [3.081, 1.538, 5.998], [4.626, 4.616, 7.087], [1.536, 1.54, 7.089], [4.626, 1.538, 7.089], [1.536, 4.617, 7.09], [1.537, 0.001, 8.175], [4.632, 6.151, 8.175], [4.63, 3.079, 8.177], [1.534, 3.078, 8.185], [3.085, 6.156, 9.249], [3.088, 3.079, 9.258], [0.007, 6.155, 9.29], [6.155, 3.074, 9.298], [3.098, 1.533, 10.324], [3.084, 4.625, 10.337], [6.143, 1.53, 10.392], [0.017, 4.618, 10.394], [1.576, 1.525, 11.405], [4.601, 4.661, 11.434], [4.578, 1.536, 11.516], [1.587, 4.584, 11.501], [4.488, 3.248, 13.139], [1.661, 0.111, 13.16], [1.815, 2.852, 13.2], [4.473, 6.021, 13.288], [0.198, 4.554, 13.791], [6.011, 1.634, 13.784], [3.198, 4.316, 14.699], [2.425, 1.293, 14.99], [4.554, 2.111, 15.609], [1.332, 5.319, 15.701], [5.22, 6.094, 16.153], [0.038, 3.498, 16.532], [3.846, 4.346, 17.032], [0.834, 1.311, 17.038], [3.11, 2.116, 17.522], [2.135, 5.669, 17.929], [4.428, 0.331, 18.45], [1.414, 3.409, 18.519], [5.225, 4.276, 19.028], [0.012, 1.634, 19.31], [3.865, 2.481, 19.806], [0.805, 5.572, 19.912], [3.147, 0.266, 20.501], [2.2, 3.808, 20.782], [4.463, 4.605, 21.295], [1.371, 1.57, 21.263], [5.19, 2.399, 21.882], [0.067, 5.896, 22.208]]}}], "notes_on_the_results": {"notes": ["the search could add or remove atoms at the chemical potentials given, as if from a reservoir, and the interface energy includes what that gained; had the two crystals been their only source, with pure elements left over, the same cells would give 1.96 J/m², or less if those elements reacted in turn"]}, "run_times": ["structure search with the learned potential PET-MAD (121 atoms): 559 s on 16 vCPUs (AMD EPYC).", "r²SCAN relaxation in our DFT code (121 atoms): 43 s on 16 vCPUs (AMD EPYC).", "r²SCAN single point in our DFT code (121 atoms): 219 s on 16 vCPUs (AMD EPYC)."]}